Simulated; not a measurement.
{"series": "B in the voids of amorphous alloys that are about half Co", "what_changes": "the other metal", "about": "These values are gathered from the members' own records, and the series may have further members that aren't given here. A pair of members is compared in the methods that have both. The methods disagree on it if two put it in opposite orders, each by more than any stated margin, and it's otherwise too close to tell if one is within that margin. Signs are counted likewise. A percentage is null where the mean size is within the margin. Agreement between methods doesn't show that they're right.", "quantities": [{"quantity": "the mean solution energy of an extra atom that was put into a void, against its element, in eV", "methods_and_checks": ["Plane-wave PAW DFT, on paths that a learned potential proposed, in cells of 100 to 120 atoms that learned potentials quenched. The other methods are single points on them, and PBEsol's and RPBE's are scaled to their own volumes. This missed its check. In 16 scored cases in glasses of metals alone, the main method's mean barrier was on average 48% from the measured activation energy of diffusion (Hahn et al., 1987; Dörner and Mehrer, 1991; Sharma et al., 1994; Faupel et al., 2003; Rigoni et al., 2024), and too low in all, where our mark was 20%. So these single hops' barriers and rates shouldn't be taken for those of long-range diffusion. Changes between guests in one glass were off by a mean of 0.18 eV, or 65% of their measured size, and 8 of the 8 over 0.3 eV had the right sign. Ag's mean barrier in CuZr was 32% over a doubtful measurement that we had set aside beforehand. No solution energy was checked. Sites differ, so in nitrides and carbides a case's mean solution energy has a standard error of about 0.24 eV (34% of its typical size), and its mean barrier one of 0.23 eV (18%). In other hosts those are 0.16 eV (26%) and 0.18 eV (16%)."], "members": [{"member": "amorphous Co₅₀Ti₅₀"}, {"member": "amorphous Co₅₀Zr₅₀"}, {"member": "amorphous Co₅₀Ta₅₀"}, {"member": "amorphous Co₅₅W₄₅"}]}, {"quantity": "the mean barrier of the lowest single hop that was found from where it came to rest, in eV", "methods_and_checks": ["Plane-wave PAW DFT, on paths that a learned potential proposed, in cells of 100 to 120 atoms that learned potentials quenched. The other methods are single points on them, and PBEsol's and RPBE's are scaled to their own volumes. This missed its check. In 16 scored cases in glasses of metals alone, the main method's mean barrier was on average 48% from the measured activation energy of diffusion (Hahn et al., 1987; Dörner and Mehrer, 1991; Sharma et al., 1994; Faupel et al., 2003; Rigoni et al., 2024), and too low in all, where our mark was 20%. So these single hops' barriers and rates shouldn't be taken for those of long-range diffusion. Changes between guests in one glass were off by a mean of 0.18 eV, or 65% of their measured size, and 8 of the 8 over 0.3 eV had the right sign. Ag's mean barrier in CuZr was 32% over a doubtful measurement that we had set aside beforehand. No solution energy was checked. Sites differ, so in nitrides and carbides a case's mean solution energy has a standard error of about 0.24 eV (34% of its typical size), and its mean barrier one of 0.23 eV (18%). In other hosts those are 0.16 eV (26%) and 0.18 eV (16%)."], "members": [{"member": "amorphous Co₅₀Ti₅₀"}, {"member": "amorphous Co₅₀Zr₅₀"}, {"member": "amorphous Co₅₀Ta₅₀"}, {"member": "amorphous Co₅₅W₄₅"}]}, {"quantity": "the mean energy at that hop's top, against the guest's element, in eV", "methods_and_checks": ["Plane-wave PAW DFT, on paths that a learned potential proposed, in cells of 100 to 120 atoms that learned potentials quenched. The other methods are single points on them, and PBEsol's and RPBE's are scaled to their own volumes. This missed its check. In 16 scored cases in glasses of metals alone, the main method's mean barrier was on average 48% from the measured activation energy of diffusion (Hahn et al., 1987; Dörner and Mehrer, 1991; Sharma et al., 1994; Faupel et al., 2003; Rigoni et al., 2024), and too low in all, where our mark was 20%. So these single hops' barriers and rates shouldn't be taken for those of long-range diffusion. Changes between guests in one glass were off by a mean of 0.18 eV, or 65% of their measured size, and 8 of the 8 over 0.3 eV had the right sign. Ag's mean barrier in CuZr was 32% over a doubtful measurement that we had set aside beforehand. No solution energy was checked. Sites differ, so in nitrides and carbides a case's mean solution energy has a standard error of about 0.24 eV (34% of its typical size), and its mean barrier one of 0.23 eV (18%). In other hosts those are 0.16 eV (26%) and 0.18 eV (16%)."], "members": [{"member": "amorphous Co₅₀Ti₅₀"}, {"member": "amorphous Co₅₀Zr₅₀"}, {"member": "amorphous Co₅₀Ta₅₀"}, {"member": "amorphous Co₅₅W₄₅"}]}]}